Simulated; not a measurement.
{"formula": "Na3CeSb2Te6", "space_group": "C2/m", "property": "a calculation that gave no result", "of": {"calculation": "a Mössbauer calculation", "settings": {"element": "Sb"}}, "method": {"name": "a Mössbauer calculation, for the crystal as relaxed in r²SCAN+rVV10", "program": "dft"}, "notes": ["The remaining notes are on the crystal's structure and ground state.", "r²SCAN leaves the 4f electron of trivalent Ce at the Fermi level, which can make an insulator a metal. A partly filled 4f shell has several states in r²SCAN, and a calculation can end in one that is up to 0.1 eV per atom above the lowest.", "With spin–orbit coupling a gap in r²SCAN+rVV10 is usually too narrow, so it needn't be nearer the real one than the gap without.", "r²SCAN+rVV10 can choose the wrong magnetic order, or give one to a crystal that really has none."], "caution": "The crystal's structure or ground state is in some doubt; see the notes after the results.", "structure": {"cell": {"a": 7.722, "b": 13.386, "c": 7.858, "beta": 109.14}, "sites": [["Na", "2a", 0, 0, 0], ["Na", "4g", 0, 0.3338, 0], ["Ce", "2d", 0, 0.5, 0.5], ["Sb", "4h", 0, 0.1674, 0.5], ["Te", "4i", 0.2353, 0, 0.7379], ["Te", "8j", 0.2509, 0.3274, 0.7364]], "relaxed_in": "r²SCAN+rVV10", "starting_structure": "a calculated one from the Alexandria database"}, "ground_state": {"method": "r²SCAN+rVV10", "program": "dft", "energy_above_hull_meV_per_atom": 8, "magnetic_order": "antiferromagnetic", "kind_of_order_is_decided_in_this_method": false}, "notes_on_the_results": {"notes": ["The electrons settled in another state when they were calculated again.", "The remaining notes are on the crystal's structure and ground state.", "The magnetic order is undecided, since the states that were compared may fill their orbitals differently.", "The ground state's band edges weren't searched for again with spin–orbit coupling, so its gap with that may be too wide.", "Beside the open 4f shell of trivalent Ce, the gap in r²SCAN+rVV10 usually opens at the 4f levels, and one of this size was typically a third of HSE06's in our tests."]}, "run_times": {"this_calculation": ["r²SCAN+rVV10 single point with electric field gradients, 2 runs (24 atoms, 48 k-points, spin-polarised): 6.9 to 29 min each on 16 vCPUs (Intel Xeon)."]}}